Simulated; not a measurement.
{"formula": "Ba2RhAgIn6", "space_group": "P-3m1", "property": "electric field gradients and quadrupole couplings", "method": {"name": "r²SCAN", "program": "dft", "known_error": "In our tests on 74 crystals, 83 quadrupole couplings of various elements lay typically 10% from the measured ones, and within 25% four times in five, though small ones can be far off."}, "notes": ["The gradients are for atoms at rest. Vzz is the tensor's principal value of largest size. A coupling is the size of eQVzz/h, for the isotope's tabulated quadrupole moment Q (Stone, IAEA, INDC(NDS)-0833, 2021).", "Spin–orbit coupling is left out, which can move the gradients at and beside In. In our tests it moved some heavy elements' by next to nothing, and Bi's in Bi₂Se₃ by over half."], "caution": "Some of these results are doubtful; see the notes after them.", "values": {"sites": {"Ba": {"Vzz_1e21_V_per_m2": 1.11, "asymmetry": 0.0, "isotope": "137Ba", "quadrupole_coupling_size_MHz": 6.34, "highest_NQR_line_MHz": 3.17}, "Rh": {"Vzz_1e21_V_per_m2": 1.68, "asymmetry": 0.0}, "Ag": {"Vzz_1e21_V_per_m2": -5.04, "asymmetry": 0.0}, "In": {"Vzz_1e21_V_per_m2": -12.1, "asymmetry": 0.01, "Vzz_axis": "towards a neighbouring Rh", "isotope": "115In", "quadrupole_coupling_size_MHz": 226, "highest_NQR_line_MHz": 37.7}}}, "structure": {"cell": {"a": 7.16, "c": 6.163}, "sites": [["Ba", "2d", "1/3", "2/3", 0.2897], ["Rh", "1a", 0, 0, 0], ["Ag", "1b", 0, 0, 0.5], ["In", "6i", 0.1847, 0.8153, 0.7814]], "relaxed_in": "r²SCAN", "starting_structure": "a calculated one from the Alexandria database"}, "ground_state": {"method": "r²SCAN", "program": "dft", "energy_above_hull_meV_per_atom": 120, "magnetic_order": "none"}, "notes_on_the_results": {"notes": ["Among the atoms of In, Vzz lies along 3 different directions.", "By Löwdin's projections, In's p orbital along the axis of Vzz holds 0.70 electrons, and the two across it 0.63 each on average. These counts move charge from anions to cations, so they compare only between sites with like neighbours, and to about 0.03 electron. In our tests an imbalance of under 0.2 electron followed the gradient poorly.", "At Ba, Rh and Ag, a coarser mesh of k-points may change the gradient by up to a quarter, or by 0.04 × 10²¹ V/m² where it is small."]}, "run_times": {"this_property": ["r²SCAN single point with electric field gradients, 2 runs (10 atoms): 14 s (825 k-points) and 21 s (1,911 k-points) on 16 vCPUs.", "r²SCAN single point (10 atoms, 384 k-points): 55 s on 4 vCPUs (Intel Xeon).", "Together these used 13 vCPU-minutes."]}}